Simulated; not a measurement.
{"material": "amorphous Si₅₆Mg₄₄ oxynitride with 21% N", "family": "silicate glasses and oxynitrides", "design": {"base": "Si", "second": "Mg", "second_percent": 44, "third": null, "third_percent": 0, "fourth": null, "fourth_percent": 0, "nitrogen": 21}, "nominal_atomic_percent": {"Mg": 18.24, "N": 12.29, "O": 46.24, "Si": 23.22}, "method": "One cell of this glass, which learned potentials quenched from the melt and DFT then relaxed. One cell's values scatter about the glass's. Springs kept the hot anions from pairing. So fast a quench leaves more disorder than a real glass has, and the composition may really crystallise or unmix. VASP then calculated the cells in r²SCAN+rVV10 at one k-point, without spin. A cell counts as relaxed if no force is over 0.15 eV/Å. A learned potential proposes how the ions follow a strain or a field, and directions in which it slides are pinned. That can leave one cell's modulus a fifth too high. The moduli are Voigt's averages, an upper bound. Neighbours are counted within 1.32 times the cation's usual distance to its three nearest anions, and their means are over the cations. The mean bond length averages each kind of bond's median. The formation energy is from the elements' crystals and molecules, whose runs had their own cutoff and k-meshes, with no correction. The electrons' responses are plain r²SCAN's. The spectrum is of independent electrons on a finer mesh, with the empty bands raised by HSE06's shift. Tauc's line is fitted where α is 30,000 to 200,000 per cm, and no gap is given where it ends well below the cells' lowest transitions. The index is at 633 nm, from ε∞ in a finite field, with that spectrum's dispersion.", "check_against_measurements": {"summary": "Against measurements on dense films and bulk glasses of oxides and oxynitrides, this method's mean error, and its root-mean-square error in a change, were: density 1% low and 5% (45 cases); Young's modulus 18% low and 21% (29 cases); index 1% high and 3% (34 cases); dielectric constant κ 3% low and 37% (76 cases); Tauc gap 13% low and 23% (31 cases, and 1 with no value). Over amorphous materials of all sorts, they were 1% high and 2% for 50 bond lengths, and 1% high and 13% for 53 coordination numbers. No formation energy or thermal conductivity was compared.", "properties": {"density": {"bar": "met", "least_change_taken_as_resolved": "12%"}, "Young's modulus": {"bar": "missed, with an error in a change of 21% (23% among films), against a bar of 11% and 64% for predicting no change", "least_change_taken_as_resolved": "26%"}, "refractive index": {"bar": "missed, with an error in a change of 4.1% among films, against a bar of 3.5% and 19% for predicting no change", "least_change_taken_as_resolved": "7%"}, "dielectric constant κ": {"bar": "missed, with an error in a change of 37% (45% among films), against a bar of 15% and 90% for predicting no change", "least_change_taken_as_resolved": "45%"}, "Tauc gap": {"bar": "missed, with an error in a change of 23%, against a bar of 9% and 39% for predicting no change", "least_change_taken_as_resolved": "26%"}, "mean bond length": {"bar": "missed, with an error in a change of 2.7% among films, against a bar of 2% and 22% for predicting no change", "least_change_taken_as_resolved": "4%"}, "mean coordination number": {"bar": "missed, with an error in a change of 13% (15% among films), against a bar of 10% and 69% for predicting no change", "least_change_taken_as_resolved": "17%"}}}, "atoms_in_the_cell": {"Mg": 18, "N": 12, "O": 46, "Si": 23}, "density_g_per_cm3": 2.891, "youngs_modulus_gpa": 121.899, "mean_coordination": 4.366, "mean_bond_length_angstrom": 1.86, "formation_energy_ev_per_atom": -2.574, "static_dielectric_constant": 8.009, "refractive_index": 1.699, "tauc_gap_ev": 5.361, "bulk_modulus_gpa": 94.753, "shear_modulus_gpa": 47.41, "electronic_dielectric_constant": 2.835, "hse06_gap_between_levels_at_gamma_ev": 4.503, "failures": [], "structure_from_the_learned_potential": {"cubic_cell_side_angstrom": 10.478, "positions_angstrom": {"Mg": [[10.237, 6.341, 9.291], [7.039, 8.97, 7.326], [1.098, 3.859, 0.025], [1.228, 9.904, 7.597], [7.117, 3.873, 5.858], [4.445, 1.972, 1.651], [9.606, 8.714, 1.835], [5.149, 6.846, 9.452], [4.799, 4.461, 7.989], [8.932, 4.685, 1.413], [4.331, 3.458, 4.511], [6.484, 0.565, 5.277], [1.622, 8.561, 4.833], [9.69, 3.246, 4.105], [1.883, 3.163, 2.948], [6.314, 9.887, 2.029], [7.298, 6.711, 2.943], [8.438, 3.768, 8.995]], "N": [[7.05, 7.435, 9.074], [6.765, 1.386, 2.068], [10.152, 0.222, 6.416], [2.236, 5.535, 10.235], [9.157, 6.313, 7.56], [9.805, 9.734, 3.705], [4.838, 10.152, 4.376], [1.968, 10.411, 4.189], [4.932, 4.972, 10.343], [1.324, 5.86, 6.729], [5.517, 3.75, 2.303], [6.964, 4.621, 7.88]], "O": [[9.306, 6.828, 2.669], [4.576, 2.172, 8.17], [10.229, 8.045, 5.731], [5.025, 4.768, 5.918], [6.291, 0.381, 7.225], [4.657, 9.997, 8.974], [2.39, 10.156, 10.261], [3.345, 8.285, 3.153], [0.254, 4.603, 2.61], [9.187, 1.942, 8.179], [3.419, 5.845, 2.136], [2.923, 3.43, 1.196], [0.481, 3.092, 6.397], [8.744, 1.249, 0.082], [8.651, 2.531, 5.669], [9.817, 4.609, 10.116], [1.64, 7.682, 1.224], [4.683, 7.291, 5.002], [0.139, 10.39, 9.387], [8.199, 3.57, 2.96], [9.926, 5.508, 4.919], [6.056, 8.207, 2.993], [2.311, 4.073, 4.725], [7.819, 9.479, 5.584], [6.931, 5.666, 4.552], [8.23, 9.74, 8.856], [2.158, 1.043, 7.845], [2.325, 8.422, 6.657], [9.564, 7.816, 10.358], [7.338, 3.434, 0.267], [7.219, 5.732, 1.278], [4.593, 10.38, 1.141], [3.774, 7.999, 10.342], [6.529, 7.035, 6.697], [3.519, 1.953, 3.329], [0.565, 10.318, 1.621], [2.831, 3.649, 7.31], [1.012, 2.022, 0.188], [6.247, 2.504, 4.579], [0.386, 1.937, 3.318], [3.837, 6.451, 7.947], [1.342, 6.863, 3.642], [6.299, 1.315, 9.817], [1.523, 7.614, 8.865], [7.693, 9.063, 0.93], [3.689, 1.692, 5.742]], "Si": [[2.271, 7.186, 10.265], [6.169, 4.551, 0.961], [2.412, 7.023, 7.46], [0.583, 0.321, 3.294], [10.184, 6.463, 6.288], [3.442, 0.675, 4.375], [6.751, 2.823, 3.03], [5.494, 0.847, 8.508], [7.485, 6.23, 7.859], [3.467, 4.891, 0.738], [9.162, 0.581, 9.139], [9.815, 1.861, 6.584], [8.102, 8.396, 9.992], [5.745, 6.183, 5.51], [3.193, 2.022, 7.257], [4.787, 8.533, 3.932], [1.705, 4.211, 6.216], [1.052, 0.477, 0.195], [2.505, 7.108, 2.497], [10.432, 5.974, 3.421], [7.288, 1.784, 0.54], [3.897, 9.684, 10.378], [9.418, 9.574, 5.332]]}}, "structure_relaxed_by_dft": {"cubic_cell_side_angstrom": 10.451, "positions_angstrom": {"Mg": [[10.224, 6.319, 9.279], [7.005, 8.941, 7.306], [1.091, 3.841, 0.014], [1.229, 9.862, 7.581], [7.103, 3.865, 5.847], [4.43, 1.978, 1.64], [9.588, 8.687, 1.818], [5.146, 6.824, 9.427], [4.778, 4.449, 7.978], [8.904, 4.691, 1.401], [4.322, 3.456, 4.495], [6.472, 0.572, 5.268], [1.613, 8.545, 4.817], [9.668, 3.236, 4.083], [1.883, 3.152, 2.938], [6.303, 9.864, 2.041], [7.277, 6.691, 2.93], [8.406, 3.748, 8.976]], "N": [[7.035, 7.418, 9.049], [6.765, 1.384, 2.086], [10.12, 0.21, 6.407], [2.209, 5.527, 10.199], [9.141, 6.299, 7.551], [9.779, 9.699, 3.688], [4.826, 10.128, 4.381], [1.959, 10.391, 4.181], [4.91, 4.949, 10.299], [1.326, 5.853, 6.705], [5.496, 3.746, 2.297], [6.941, 4.605, 7.863]], "O": [[9.28, 6.804, 2.657], [4.563, 2.168, 8.172], [10.204, 8.02, 5.709], [5.004, 4.748, 5.909], [6.294, 0.402, 7.21], [4.661, 9.963, 8.957], [2.383, 10.105, 10.225], [3.336, 8.275, 3.139], [0.261, 4.583, 2.6], [9.162, 1.941, 8.16], [3.404, 5.83, 2.122], [2.904, 3.417, 1.188], [0.478, 3.093, 6.39], [8.739, 1.238, 0.087], [8.63, 2.517, 5.641], [9.786, 4.591, 10.088], [1.625, 7.668, 1.219], [4.648, 7.264, 4.99], [0.139, 10.343, 9.349], [8.178, 3.585, 2.957], [9.9, 5.482, 4.91], [6.033, 8.177, 2.982], [2.304, 4.066, 4.711], [7.783, 9.443, 5.562], [6.911, 5.652, 4.539], [8.201, 9.711, 8.829], [2.149, 1.032, 7.837], [2.335, 8.415, 6.624], [9.548, 7.794, 10.332], [7.324, 3.421, 0.273], [7.192, 5.73, 1.259], [4.583, 10.364, 1.147], [3.778, 7.972, 10.332], [6.505, 7.017, 6.682], [3.515, 1.955, 3.322], [0.56, 10.284, 1.606], [2.822, 3.646, 7.307], [1.014, 2.008, 0.159], [6.228, 2.507, 4.577], [0.381, 1.934, 3.292], [3.838, 6.441, 7.924], [1.338, 6.845, 3.638], [6.296, 1.306, 9.806], [1.526, 7.614, 8.83], [7.673, 9.048, 0.932], [3.683, 1.699, 5.738]], "Si": [[2.268, 7.18, 10.234], [6.143, 4.542, 0.95], [2.418, 7.016, 7.431], [0.578, 0.317, 3.278], [10.158, 6.447, 6.274], [3.434, 0.679, 4.374], [6.735, 2.826, 3.03], [5.491, 0.848, 8.498], [7.469, 6.21, 7.843], [3.445, 4.876, 0.721], [9.14, 0.573, 9.108], [9.791, 1.852, 6.565], [8.081, 8.372, 9.97], [5.72, 6.165, 5.499], [3.182, 2.018, 7.252], [4.772, 8.515, 3.931], [1.703, 4.209, 6.204], [1.049, 0.462, 0.18], [2.498, 7.097, 2.488], [10.407, 5.954, 3.414], [7.288, 1.771, 0.557], [3.893, 9.654, 10.361], [9.383, 9.545, 5.314]]}}, "run_times": ["melt and quench on the learned potential PET-MAD-S 1.6 (with VASP's single points, to correct its pressure), 6 runs (96 to 99 atoms): 2,886 to 4,764 s each on 4 vCPUs (AMD EPYC, Intel Xeon).", "r²SCAN+rVV10 relaxation in VASP, 6 runs (96 to 99 atoms): 209 to 421 s each on 16 vCPUs (AMD EPYC).", "r²SCAN response to a field in VASP, 4 runs (96 to 99 atoms): 424 to 922 s each on 16 vCPUs (AMD EPYC, Intel Xeon).", "r²SCAN+rVV10 force constants in VASP, 4 runs (96 to 99 atoms): 357 to 419 s each on 16 vCPUs (AMD EPYC, Intel Xeon).", "r²SCAN+rVV10 elastic constants in VASP, 6 runs (96 to 99 atoms): 604 to 929 s each on 16 vCPUs (AMD EPYC).", "HSE06 levels in VASP, 4 runs (96 to 99 atoms): 83 to 136 s each on 16 vCPUs (AMD EPYC).", "r²SCAN optical spectrum in VASP, 4 runs (96 to 99 atoms): 357 to 696 s each on 16 vCPUs (AMD EPYC)."]}